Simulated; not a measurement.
{"formula": "C8H10Li4O13", "space_group": "C222_1", "property": "spin–orbit splittings at the band edges", "method": {"name": "r²SCAN with spin–orbit coupling", "program": "dft", "known_error": "In our tests on 11 semiconductors with no atom heavier than tellurium, r²SCAN's split-off energies were typically 5% under the measured ones (in Carrier and Wei, arXiv:cond-mat/0403409), while its gaps are usually too narrow, and its spin splittings have had only one test against measurement (Sakano et al., arXiv:1205.3005)."}, "notes": ["The bands, and so the gap, were made self-consistent with spin–orbit coupling, with no atom moved.", "Coordinates of k are in the reciprocal axes of the conventional cell.", "The remaining notes are on the crystal's structure and ground state.", "The gap in r²SCAN+rVV10 is typically 20 to 30% too narrow, by our tests."], "structure": {"cell": {"a": 5.538, "b": 9.275, "c": 24.371}, "sites": [["Li", "8c", 0.1646, 0.2378, 0.3043], ["Li", "8c", 0.2562, 0.2124, 0.5327], ["H", "8c", 0.0342, 0.439, 0.9374], ["H", "8c", 0.1177, 0.4249, 0.231], ["H", "8c", 0.1358, 0.4636, 0.6638], ["H", "8c", 0.2333, 0.0911, 0.9207], ["H", "8c", 0.2796, 0.2586, 0.1619], ["C", "8c", 0.0003, 0.033, 0.6765], ["C", "8c", 0.0458, 0.0614, 0.4408], ["C", "8c", 0.1849, 0.0599, 0.1468], ["C", "8c", 0.1971, 0.0242, 0.0847], ["O", "4b", 0, 0.3618, 0.25], ["O", "8c", 0.039, 0.1669, 0.8223], ["O", "8c", 0.0626, 0.177, 0.4674], ["O", "8c", 0.125, 0.3893, 0.5599], ["O", "8c", 0.1278, 0.207, 0.1533], ["O", "8c", 0.1813, 0.0287, 0.3029], ["O", "8c", 0.2174, 0.0252, 0.5682]], "relaxed_in": "r²SCAN+rVV10", "starting_structure": "a measured one from the Crystallography Open Database"}, "values": {"r²SCAN_gap_without_the_coupling_eV": 5.0, "r²SCAN_gap_with_the_coupling_eV": 5.0, "valence_top_at": "near k = (0.5, 0.41, 0)", "conduction_bottom_at": "zone-boundary point k = (0, 1, 0)", "valence_spin_splitting_meV": 0, "conduction_spin_splitting_meV": 0, "conduction_spin_splitting_coefficient_α_eV_Å": "under 0.05"}, "ground_state": {"method": "r²SCAN+rVV10", "program": "dft", "energy_above_hull_meV_per_atom": 118, "magnetic_order": "none"}, "notes_on_the_results": {"notes": ["Without the coupling, neither edge is a threefold level that lies clear of the other bands, so no split-off energy is given.", "Spins at the valence edge: the band's two branches lie within 1 meV of each other. At the zone-boundary point k = (0.5, 0.5, 0) the level is fourfold, or nearly, so no one linear coefficient describes it.", "Spins at the conduction edge: the band's two branches lie within 1 meV of each other. Near the zone-boundary point k = (0, 1, 0) they have no splitting that is linear in k, or one with a coefficient under 0.05 eV Å."]}, "run_times": {"this_property": ["r²SCAN single point, 2 runs (70 atoms): 13 s (21 k-points) and 27 s (60 k-points) on 16 vCPUs (AMD EPYC).", "r²SCAN single point with band energies, 2 runs (70 atoms, 21 k-points): 23 s (bands at 26 k-points) and 40 s (bands at 47 k-points) on 16 vCPUs (AMD EPYC).", "r²SCAN+SOC single point with band energies (70 atoms, 21 k-points, with a search for the band edges over many further k-points): 2.4 min on 16 vCPUs (AMD EPYC).", "Together these used 66 vCPU-minutes."]}}